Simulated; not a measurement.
{"formula": "C4H12Co2N2O8P2", "space_group": "P-1", "property": "effective masses", "method": {"name": "r²SCAN+U+rVV10 without spin–orbit coupling or phonons, as the bare bands' conductivity masses, averaged over each edge's carriers at 300 K", "program": "The DFT code and BoltzTraP2 26.3.1"}, "notes": ["A carrier's mass is the harmonic mean over directions.", "The distance to the next band is the least at one k-point, among the states within 0.1 eV of the edge.", "The moments are held in their order, which a real crystal may have lost at 300 K. Another order, even of nearly the same energy, can halve or double a heavy mass.", "Values are capped at 50 mₑ. A heavier mass is only rough, and the interpolation's noise can make it far too light.", "These masses can depend strongly on the U, and with the same U two codes differed by a quarter in one of our tests. Real carriers in such a crystal may hop as small polarons, which are left out.", "Coordinates of k are in the reciprocal axes of the conventional cell.", "The remaining notes are on the crystal's structure and ground state.", "In our tests on oxides, the gap in r²SCAN with a U missed measured ones by 0.5 eV on average, and was about as often too wide as too narrow.", "r²SCAN+U+rVV10 can choose the wrong magnetic order, or give one to a crystal that really has none."], "caution": "Some of these results are doubtful; see the notes after them.", "values": {"electron_mass_mₑ": 28, "electron_masses_by_direction_mₑ": {"at 12° from c": 18, "at 15° from a": 21, "normal to the ac plane": "over 50"}, "electron_mass_within_layers_mₑ": 19, "electron_density_of_states_mass_mₑ": 9.4, "effective_density_of_conduction_states_at_300_K_per_cm3": 7.2e+20, "conduction_bottom_at": "Γ", "distance_to_the_next_conduction_band_of_its_spin_eV": 0.08, "hole_mass_mₑ": 21, "hole_masses_by_direction_mₑ": {"along a": 7.7, "at 2° from c": "over 50", "normal to the ac plane": "over 50"}, "hole_mass_within_layers_mₑ": 14, "hole_density_of_states_mass_mₑ": 15, "effective_density_of_valence_states_at_300_K_per_cm3": 1.4e+21, "valence_top_at": "zone-boundary point k = (0.5, 0, −0.5)", "distance_to_the_next_valence_band_of_its_spin_eV": 0.01}, "structure": {"cell": {"a": 5.07, "b": 10.638, "c": 10.676, "alpha": 67.27, "beta": 87.27, "gamma": 80.56}, "sites": [["N", "2i", 0.1521, 0.3774, 0.0907], ["N", "2i", 0.1455, 0.4102, 0.6215], ["H", "2i", -0.0084, 0.3352, 0.1523], ["H", "2i", -0.0099, 0.3752, 0.685], ["H", "2i", 0.087, 0.2899, 0.9507], ["H", "2i", 0.1407, 0.2539, 0.546], ["H", "2i", 0.1412, 0.5918, 0.6597], ["H", "2i", 0.2184, 0.4957, 0.2013], ["H", "2i", 0.2632, 0.432, 0.8866], ["H", "2i", 0.2923, 0.593, 0.5075], ["H", "2i", 0.3094, 0.391, 0.444], ["H", "2i", 0.3282, 0.3129, 0.1298], ["H", "2i", 0.3263, 0.5573, 0.0328], ["H", "2i", 0.3324, 0.3665, 0.6756], ["Co", "2i", 0.2104, 0.9885, 0.3599], ["Co", "2i", 0.2929, 0.9992, 0.8593], ["C", "2i", 0.0969, 0.3917, 0.9499], ["C", "2i", 0.1234, 0.5631, 0.5734], ["C", "2i", 0.1336, 0.3654, 0.5061], ["C", "2i", 0.1657, 0.5129, 0.0979], ["P", "2i", 0.2878, 0.816, 0.1673], ["P", "2i", 0.3307, 0.8291, 0.6763], ["O", "2i", 0.0187, 0.1549, 0.8419], ["O", "2i", 0.1595, 0.946, 0.7165], ["O", "2i", 0.2216, 0.8451, 0.5386], ["O", "2i", 0.3031, 0.6886, 0.7851], ["O", "2i", 0.374, 0.6666, 0.2638], ["O", "2i", 0.3887, 0.9157, 0.2254], ["O", "2i", 0.4114, 0.8452, 0.0265], ["O", "2i", 0.3754, 0.15, 0.3296]], "relaxed_in": "r²SCAN+U+rVV10 (U = 2.3 eV on Co)", "starting_structure": "a measured one from the Crystallography Open Database"}, "ground_state": {"method": "r²SCAN+U+rVV10", "program": "dft", "energy_above_hull_meV_per_atom": 81, "magnetic_order": "antiferromagnetic"}, "notes_on_the_results": {"notes": ["Electrons, whose edge lies at Γ: 17.5 mₑ at 12° from c, 20.6 at 15° from a and 340 normal to the ac plane, with a harmonic mean of 27.6. Within the layers the mass runs from 17.5 mₑ at 12° from c to 20.6 at 14° from a, with a harmonic mean of 18.9. Their density-of-states mass, with all bands and valleys, is 9.36 mₑ. At the edge's own wavevector, the next band of its spin lies 0.15 eV higher. Among the states within 0.1 eV of the edge, that vertical distance falls to about 0.08 eV.", "Holes, whose edge lies at the zone-boundary point k = (0.5, 0, −0.5): 7.73 mₑ along a, 72 at 2° from c and 3000 normal to the ac plane, with a harmonic mean of 20.9. Within the layers the mass runs from 7.73 mₑ along a to 72 at 2° from c, with a harmonic mean of 14.0, or 13.4 with the heavier counted as 50. Their density-of-states mass, with all bands and valleys, is 14.5 mₑ. At the edge's own wavevector, the next band of its spin lies 0.04 eV lower. Among the states within 0.1 eV of the edge, that vertical distance falls to about 0.01 eV."], "on_the_method": {"known_error": "We have no test on magnets or on bands as narrow as its electrons' and holes', whose masses depend strongly on the functional and the U, and whose real carriers often hop as small polarons."}}, "run_times": {"this_property": ["r²SCAN+U+rVV10 single point with band energies, 4 runs (60 atoms, 84 k-points, spin-polarised): from 2.8 min (bands at 58 k-points) to 9.0 min (bands at 320 k-points) on 16 vCPUs, summing to 21 min.", "BoltzTraP2, band interpolation and Boltzmann transport (60 atoms, 20 bands, 65 irreducible k-points): 5 s on 4 vCPUs (Intel Xeon).", "Together these used 5.6 vCPU-hours."]}}